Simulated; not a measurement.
{"formula": "BaSO4", "space_group": "Pnma", "property": "doping limits", "method": {"name": "r²SCAN supercells of the charged native defects, at one k-point, corrected for their size, and set against HSE06's band edges", "program": "VASP 6.6.1, with our DFT code for the band edges and the permittivity, and pydefect 0.10.1 for the correction", "known_error": "Where two crystals' limits differed by 0.75 eV or more, the one with the lower value had reached the higher measured carrier density in 26 of 26 p-type pairs, mostly against three oxides, and 36 of 47 n-type ones, and in wide gaps the limits can be too hopeful by 0.7 eV or more."}, "notes": ["The limits are from vacancies of Ba, S and O; the vacancy of a whole SO₄ ion; interstitial Ba, S and O; the antisites O on Ba, O on S, Ba on O and S on O. Net charges are in brackets, with any spin. With its electrons paired, each is taken at its usual charges, or, if it has none, at growing charges of both signs, up to one that is too great for it, and beyond 4 only as far as its ions' full charges lead. Unpaired electrons are tried where one of those states has a level for them. A listed state needn't be the defect's stable one anywhere in the gap, and at a high charge may include carriers that the host traps beside it. No molecular ion was calculated as an interstitial. The supercell has 96 atoms, and its images lie 11.4 Å apart. There, at one mean-value k-point, away from Γ, VASP relaxed 103 defect structures with PBEsol, and then, with r²SCAN, each defect's best at each charge that it held. A relaxation stops, often at its first step in the second functional, once it is predicted to gain under 4 meV more in the first or 8 meV in the second, and that gain is counted. One that runs out of steps may have up to 50 meV left. The size correction (after Kumagai and Oba) uses a static permittivity of 8.5 to 16.0 by axis.", "A limit is the Fermi level at which the first of these native defects costs nothing, and says nothing of whether a dopant dissolves or is shallow.", "The remaining notes are on the crystal's structure and ground state.", "The gap in r²SCAN is typically 20 to 30% too narrow, by our tests."], "caution": "Some of these results are doubtful; see the notes after them.", "structure": {"cell": {"a": 8.905, "b": 5.454, "c": 7.177}, "sites": [["Ba", "4c", 0.1845, 0.25, 0.1578], ["S", "4c", 0.0635, 0.25, 0.6906], ["O", "4c", 0.1851, 0.25, 0.5502], ["O", "4c", 0.4135, 0.25, 0.8941], ["O", "8d", 0.0807, 0.0291, 0.8115]], "relaxed_in": "r²SCAN", "starting_structure": "a measured one from the Crystallography Open Database"}, "values": {"host_band_gap_eV": 8.12, "p_type_limit_above_valence_band_eV": 1.15, "n_type_limit_below_conduction_band_eV": 2.13, "growth_for_these_limits": "the best for each doping", "are_only_lower_bounds": true}, "ground_state": {"method": "r²SCAN", "program": "our DFT code", "energy_above_hull_meV_per_atom": 0, "magnetic_order": "none"}, "notes_on_the_results": {"notes": ["Aligned by the mean electrostatic potential, HSE06's valence-band top lies 0.84 eV below r²SCAN's, and its conduction-band bottom 0.32 eV above r²SCAN's, whose gap is 6.96 eV with the supercell's settings. The chemical potentials are bounded by the crystal's competing phases, calculated in our DFT code with r²SCAN at 0 K, and by O₂ at 1000 K and 1 bar, with free energies from CODATA and the NIST-JANAF tables. Any lower form of its own formula is ignored.", "p-type limit: 1.15 eV, counted from the valence-band top into the gap. With the Fermi level there, the O vacancy (2+) costs nothing. This is in the growth that favours p-type doping most, with chemical potentials, counted from the elements at 0 K, of −8.86 eV for Ba, −1.46 eV for S and −1.10 eV for O, in equilibrium with O₂ gas at 1000 K and 1 bar and solid BaS₄O₁₃ from the Materials Project.", "In that growth, with the Fermi level at the valence-band top, the formation energies, in the order in which the donors would pin it, are −2.31 eV for the O vacancy (2+), −1.43 eV for the SO₄ vacancy (2+), −0.41 eV for Ba on O (4+), −0.18 eV for interstitial S (4+), 0.25 eV for the O vacancy (+, spin 1/2), 0.70 eV for S on O (2+), 2.00 eV for interstitial Ba (2+), 3.46 eV for Ba on O (2+), 2.39 eV for S on O (+, spin 1/2), 5.92 eV for O on Ba (2+, spin 1), 3.77 eV for the SO₄ vacancy (+, spin 1/2), 5.74 eV for O on Ba (+, spin 1/2), 7.74 eV for interstitial Ba (+, spin 1/2) and 9.49 eV for Ba on O (+, spin 1/2). Where a defect costs more at a greater charge, by these energies it never takes that charge with the Fermi level in the gap. For a lower form of interstitial Ba (2+), Ba on O (3+) and S on O (4+) there is only a rough estimate from PBEsol, by which each would pin the Fermi level later. Around the O vacancy (2+), one O atom nearby moves 1.0 Å towards the site, and then has 2 S at 1.64 to 1.70 Å, while one other O atom moves 0.8 Å towards the site.", "n-type limit: 2.13 eV, counted from the conduction-band bottom into the gap. With the Fermi level there, the Ba vacancy (2−) costs nothing. This is in the growth that favours n-type doping most, with chemical potentials, counted from the elements at 0 K, of −3.05 eV for Ba, −1.80 eV for S and −2.46 eV for O, in equilibrium with solid BaO from the Materials Project and solid BaS from the Materials Project.", "In that growth, with the Fermi level at the conduction-band bottom, the formation energies, in the order in which the acceptors would pin it, are −4.26 eV for the Ba vacancy (2−), −4.07 eV for interstitial O (2−), −2.39 eV for S on O (2−), −5.46 eV for O on Ba (5−, spin 1/2), −2.73 eV for S on O (3−, spin 1/2), −3.40 eV for O on S (4−), −2.77 eV for O on Ba (4−), −0.33 eV for interstitial O (−, spin 1/2), −0.56 eV for O on S (3−, spin 1/2), 0.09 eV for O on Ba (3−, spin 1/2), 0.49 eV for Ba on O (2−), 1.00 eV for O on Ba (2−), 0.67 eV for S on O (−, spin 1/2), 3.52 eV for O on S (2−), 3.20 eV for the Ba vacancy (−, spin 1/2), 4.16 eV for Ba on O (−, spin 1/2), 5.81 eV for O on Ba (−, spin 1/2) and 7.34 eV for O on S (−, spin 1/2). For the S vacancy (6−), a lower form of O on S (4−), O on S (6−), O on S (8−), Ba on O (4−), Ba on O (3−), S on O (4−) and S on O (5−) there is only a rough estimate from PBEsol, by which each would pin the Fermi level later. Around the Ba vacancy (2−), its 12 nearest O (at first 2.78 to 3.33 Å away) move about 0.1 Å outwards.", "HSE06 often falls short in a gap this wide. DD-RSH-CAM, a hybrid whose exact exchange follows the crystal's screening in r²SCAN, puts the band edges 10.7 eV apart, by our DFT code and without spin–orbit coupling. In oxides that is often 0.5 eV or more too wide. With its edges in place of HSE06's, the same defects would give a p-type limit of 2.92 eV and an n-type limit of 2.91 eV. That can't be trusted across so large a difference, but the limits from HSE06 are probably too hopeful.", "Interstitial S (6+), interstitial S (3+), interstitial S (5+), O on Ba (4+), O on Ba (3+), O on S (2+), O on S (+), S on O (6+) and S on O (5+) are left out, since each doesn't hold that charge here, and takes electrons from the valence band or from distant atoms. O on S (5−) is left out, since it gave no energy, so a limit may in truth lie deeper in the gap. Whether a defect holds a charge was tested only in PBEsol or r²SCAN, so a state that is left out might be held with the Fermi level between r²SCAN's band edge and HSE06's. One of the runs for each of Ba on O (4+), O on Ba (4−) and O on Ba (3−, spin 1/2) gave no usable energy, so a cheaper form may have been missed. A hole or an electron in a wide orbital that is made of a band's own states is taken to move with that band's edge from r²SCAN to HSE06. The formation energies above include that change, which is 1.68 eV for O on Ba (2+, spin 1), 0.84 eV for O on Ba (+, spin 1/2) and 0.84 eV for the Ba vacancy (−, spin 1/2).", "A self-trapped electron in the perfect crystal, which isn't counted here, costs nothing with the Fermi level 2.20 eV below the conduction-band bottom, so by this method it pins the Fermi level there first.", "The remaining notes are on the crystal's structure and ground state.", "Learned potentials relaxed some other structures of this formula and put them higher, and DFT didn't calculate them, so one may still be lower."]}, "run_times": {"this_property": ["Our DFT code, r²SCAN single point (24 atoms, 36 k-points): 12 s on 4 vCPUs (AMD EPYC).", "Our DFT code, HSE06 single point with band energies (24 atoms, 16 k-points, bands at 2 k-points): 74 s on 16 vCPUs (AMD EPYC).", "Our DFT code, r²SCAN single point with band energies (24 atoms, 64 k-points, bands at 4 k-points): 21 s on 4 vCPUs (AMD EPYC).", "Our DFT code, r²SCAN DFPT Γ-point phonons, permittivity and Born charges with their ground state (24 atoms, 36 k-points, further k-points of its own for the field's response): 50 s on 16 vCPUs (AMD EPYC).", "pydefect, finite-size charge corrections, 135 runs: 2 to 6 s each on 4 vCPUs, summing to 5.4 min.", "Our DFT code, r²SCAN DFPT permittivity and Born charges with their ground state (24 atoms, 36 k-points, further k-points of its own for the field's response): 17 s on 16 vCPUs (AMD EPYC).", "Our DFT code, RPA@r²SCAN dielectric matrix at one q-point with its ground state (24 atoms, 2 k-points, 1,454 empty bands, 150 eV screening cutoff): 45 s on 16 vCPUs (AMD EPYC).", "Our DFT code, DD-RSH-CAM single point (24 atoms, 16 k-points): 72 s on 16 vCPUs (AMD EPYC).", "Our DFT code, DD-RSH-CAM's screened stand-in single point with band energies (24 atoms, 16 k-points, bands at 2 k-points): 86 s on 16 vCPUs (AMD EPYC).", "Its runs, timed or not, include those on the perfect crystal, and any on an element, but not those behind its hull of competing phases."]}}